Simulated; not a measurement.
{"property": "capture of carriers at a defect's level", "host": "4H-SiC", "formula": "SiC", "space_group": "P6_3mc", "defect": "S on a site of C next to an interstitial O", "symbol": "S_C–O_i", "level": "(+2/+1)", "lies_on": "the quasi-cubic site of C", "method": "Every value is calculated by DFT, and not measured, in our plane-wave PAW DFT code. Each is under its method's name: the screened hybrid HSE06; DD-r²SCAN, which is r²SCAN with a share of 1/ε∞ = 0.151 of unscreened exact exchange; the middle-range hybrid HISS; or plain r²SCAN, whose gap is too narrow. The cell has 160 sites, on r²SCAN's lattice, with a shifted 2×2×2 k-mesh and smooth cutoffs centred on 510 eV (HSE06 and HISS) and 540 eV (DD-r²SCAN and r²SCAN). Each charge's start came from a search of many sites, shapes and spins in r²SCAN and HSE06, on an earlier build, or from further HSE06 relaxations that bettered it. HSE06 relaxed those starts. To find two states that a downhill path joins, one charge's structure is then given the other charge and relaxed. Each method relaxed both states at those spins, and followed each along the line through the minima, with closed shells kept unpolarised. Lower electronic states were searched for at both minima's structures, and not at the other points. The points take a looser SCF tolerance than the default, which moved a test's energy by under 0.2 meV. Where the carrier leaves its orbital on the defect, the difference of the two curves is extended as a straight line. Levels have Kumagai and Oba's correction (Phys. Rev. B 89, 195205), and count from that method's own band edges. The ions beyond the cell are added, as a second vibration that a point charge displaces, to the relaxation energies, Huang–Rhys factors, light, barriers and cross-sections. Cross-sections follow Alkauskas, Yan and Van de Walle (Phys. Rev. B 90, 075202), on each method's anharmonic curves. All take HSE06's electron–phonon coupling with the bands within 26 meV of the edge, uncorrected for the cell's charge, and a point charge's Sommerfeld factor at HSE06's harmonic mean mass. That analysis is by our own code. There is no spin–orbit coupling, dispersion term, vibrational entropy or narrowing of the gap by vibrations.", "lab_check": {"result": "This kind missed most of the marks that were set before it was compared with measurements. Only its levels passed. The figures are HSE06's, mostly for Si, Ge and GaN, and no gate oxide or silicon nitride was checked.", "levels": "Passed in HSE06 and DD-r²SCAN, and missed in the other two. 55 of 57 were found, and missed by 0.13 eV on average (10% of the gap), and by up to 0.67. DD-r²SCAN's missed by 0.13, HISS's by 0.18 and r²SCAN's by 0.28. Differences within a host missed by 0.14 eV, which is 90% of their mean size, though those over 0.2 eV had the right sign in 93% of pairs. The only three in oxides (Ga₂O₃ and ZnO) were all about 0.4 eV too shallow (34 to 71% of their depth). HSE06's gaps of GaN and AlN are 8% too narrow, and the other hybrids' 5 to 16% too wide. Oxides' gaps may be further off.", "relaxation_energies": "Missed. 20 were too large by 0.17 eV on average (53% of the measured mean), as an offset and not a factor, and the other hybrids' were larger still. In GaN about 0.07 eV of that comes from how the measured ones are defined. Changes within a host were good to 28%, and those over 0.1 eV had the right sign in 96% of pairs. Ten phonon energies were 37% too low, largely as they leave out the ions beyond the cell.", "light": "Missed. All 16 energies were too low, by 0.45 eV on average (17%; DD-r²SCAN's missed by 12% and HISS's by 11%) and by up to 1.3 in ZnO, though changes over 0.2 eV within a host all had the right sign. Ten widths in GaN were within 11% on average, but their order was unreliable.", "cross_sections": "Missed badly. 30 of 44 got a value. The 16 that release under three times their relaxation energy were off by a median factor of 10, and by up to 10⁵. The other 14 were off by a median factor of about 6,000, and by up to 10¹⁰ or more, nearly all too low, as were all 7 at attractive centres.", "barriers": "Missed. The cross-sections' own had a value for only 11, which missed by 0.02 eV on average, or as much as their size. Of the 16 classical barriers on the curves, 8 were under 0.1 eV, and the rest were 0.12 to 2.3 eV. So a high barrier or a small cross-section here doesn't show that the real capture is slow."}, "known_error": "A random sample, of 69 levels of 25 defects, was repeated in HSE06 in a cell about twice as large, at one k-point. In gaps over 2 eV the levels moved by 0.3% of the gap on average, the relaxation energies by 1.5% of their mean and the barriers by 5% of theirs. In narrower gaps those were 1.3%, 7% and 27%, the last mostly in a few cases. Cross-sections typically moved under twofold, but at worst by over 10⁵ (in Ge). By the later, fuller set of those repeats, about one in nine distances between the minima, and one in seven Huang–Rhys factors, moved by 10% or more. Searching 26 crossings in all coordinates changed their barriers by about 20% of their mean, and lowered 5 by over 0.1 eV. In a small cell, VASP's HSE06 repeated 172 sums of the two relaxation energies to 0.3% of their mean in the wider gaps, and to 0.5% in the narrower. In one more it ended in another electronic state, and was 55% higher. A barrier that rests on an extended curve is rough. Searching 61 defects again, with three times the random moves, found a lower state at 7 of their 183 stable charges (4%).", "definitions": "Q is the mass-weighted distance along the straight line from the higher charge's minimum (x = 0) to the lower's (x = 1). A charge's relaxation energy is its energy at the other's structure above its own minimum. Its phonon energy is from the cell's curvature along Q about that minimum, and its Huang–Rhys factor counts the phonons in its relaxation. A barrier on the curves is the least classical energy at which the two states meet, with the carrier at its band's edge. Tunnelling or a crossing off the line can make a real activation energy far lower, and a repulsive centre's field adds to it. Marcus's is (released − λ)²/4λ, for the mean relaxation energy λ, where the two are within twofold. A capture is inverted if it releases more than the final charge's relaxation energy. Light's energies are vertical ones, between the level and that band's edge. They're given where they lie in the gap and both charges keep the carrier on the defect, and don't show that it glows. A width is at half height, for a Gaussian. It takes one vibration along the line for all those in the cell, and so is narrower than they would give wherever soft and stiff ones both take part. A cross-section is for direct capture by many phonons alone, into one final structure, and is the coefficient over √(3kT/m), with the density-of-states mass. It leaves out capture through excited or hydrogen-like states, other vibrations, Auger capture and light, so a real one can be far larger. The carrier is taken to be in its band, though many oxides trap holes by themselves. A host's atom between the sites, with an empty site beside it, has sometimes just swung aside by about 1 Å, with its bonds whole. A small v is a vacancy.", "notes_with_values_in_HSE06_unless_they_name_another_method": ["Some of these results are doubtful; see the notes after them."], "band_gap_eV": {"HSE06": 3.14, "DD-r²SCAN": 3.5, "HISS": 3.68, "r²SCAN": 2.61}, "level_above_valence_band_eV": {"HSE06": 2.48, "DD-r²SCAN": 2.42, "HISS": 2.82, "r²SCAN": 1.85}, "distance_between_the_minima_u½Å": {"HSE06": 4.16, "DD-r²SCAN": 4.1, "HISS": 3.86, "r²SCAN": 4.33}, "longest_move_of_an_atom_Å": {"HSE06": 0.88, "DD-r²SCAN": 0.87, "HISS": 0.82, "r²SCAN": 0.91}, "part_of_each_relaxation_energy_from_ions_beyond_the_cell_eV": 0.09, "states": [{"charge": 2, "net_spin_μB": 0, "structure_in_HSE06": "One O lies between the sites, with 1 C at 1.40 Å and 1 Si at 1.60 Å. One S lies on a 4-fold site of C, with 4 Si at 2.18 to 2.23 Å. Those two atoms are 4.43 Å apart. Of the host's other atoms, these have drawn apart: Si–C from 1.89 to 2.78 Å.", "relaxation_energy_eV": {"HSE06": 2.5, "DD-r²SCAN": 2.39, "HISS": 2.59, "r²SCAN": 2.23}, "phonon_energy_meV": {"HSE06": 55, "DD-r²SCAN": 55, "HISS": 63, "r²SCAN": 51}, "Huang_Rhys_factor": {"HSE06": 45.0, "DD-r²SCAN": 42.0, "HISS": 41.0, "r²SCAN": 43.0}}, {"charge": 1, "net_spin_μB": 1, "structure_in_HSE06": "One O lies between the sites, with 3 Si at 1.67 to 1.77 Å and 1 C at 2.11 Å. One S lies on a 4-fold site of C, with 4 Si at 2.17 to 2.30 Å. Those two atoms are 3.98 Å apart. Of the host's other atoms, these have drawn apart: Si–C from 1.89 to 2.55 Å.", "relaxation_is_a_rough_one_from_an_extended_curve_in": "HSE06, DD-r²SCAN, HISS and r²SCAN", "relaxation_energy_eV": {"HSE06": 3.19, "DD-r²SCAN": 2.94, "HISS": 3.53, "r²SCAN": 3.19}, "phonon_energy_meV": {"HSE06": 58, "DD-r²SCAN": 61, "HISS": 67, "r²SCAN": 57}, "Huang_Rhys_factor": {"HSE06": 54.0, "DD-r²SCAN": 47.0, "HISS": 53.0, "r²SCAN": 55.0}}], "electron_capture": {"reaction": "S_C–O_i(+2) + e⁻ → S_C–O_i(+1)", "centre": "attractive", "energy_released_eV": {"HSE06": 0.66, "DD-r²SCAN": 1.08, "HISS": 0.86, "r²SCAN": 0.75}, "barrier_rests_on_an_extended_curve_in": "HSE06, DD-r²SCAN, HISS and r²SCAN", "Marcus's_barrier_eV": {"HSE06": 0.42, "DD-r²SCAN": 0.23, "HISS": 0.4, "r²SCAN": 0.35}, "absorbed_light_that_frees_the_carrier_eV": {"DD-r²SCAN": 3.47, "HISS": 3.45}, "doubts_on_the_cross_section": "The coupling along the line is very weak, as it is where symmetry forbids it, so other vibrations, or a band just past the edge, may carry the capture. An attractive centre often captures much faster through its hydrogen-like states.", "direct_multiphonon_cross_section_at_300_K_cm²": {"HSE06": "under 1e-24", "DD-r²SCAN": "under 1e-24", "HISS": "under 1e-24", "r²SCAN": "under 1e-24"}, "in_HSE06": {"coupling_eV_per_u½Å": 0.0024, "coupling_taken_at": "S_C–O_i(+1)", "Sommerfeld_factor_at_300_K": 19.0}}, "hole_capture": {"reaction": "S_C–O_i(+1) + h⁺ → S_C–O_i(+2)", "centre": "repulsive", "energy_released_eV": {"HSE06": 2.48, "DD-r²SCAN": 2.42, "HISS": 2.82, "r²SCAN": 1.85}, "barrier_on_the_curves_eV": {"HSE06": 0.0, "DD-r²SCAN": 0.0, "HISS": 0.04, "r²SCAN": 0.09}, "Marcus's_barrier_eV": {"HSE06": 0.01, "DD-r²SCAN": 0.01, "HISS": 0.0, "r²SCAN": 0.07}, "emitted_light_eV": {"HISS": 0.23}, "no_cross_section": "No usable electron–phonon coupling was obtained."}, "agreement_between_methods": {"the_level_lies": {"in the gap's upper half": "HSE06, DD-r²SCAN, HISS and r²SCAN"}, "the_lower_barrier_on_the_curves_is": {"the hole's": "HSE06, DD-r²SCAN, HISS and r²SCAN"}, "the_electron's_capture_is": {"not inverted": "HSE06, DD-r²SCAN, HISS and r²SCAN"}, "the_hole's_capture_is": {"not inverted": "HSE06 and r²SCAN", "inverted": "DD-r²SCAN and HISS"}, "range_of_λ_among_the_hybrids_as_percent_of_its_mean": 14}, "atoms_in_HSE06": {"orbital_that_takes_the_carrier": "By Löwdin's projections at x = 0.62 and one k-point, which can make like atoms differ, it has 47% on C1 (mostly p) and 16% on O1 (mostly p), and 4% on the half of the atoms that is furthest from the defect.", "bonds_and_near_distances_that_change_most_Å_from_+2_to_+1": ["C1–O1 1.398 → 2.105", "Si6–O1 2.346 → 1.695", "Si2–O1 2.160 → 1.772", "Si2–C3 1.825 → 1.900", "Si1–O1 1.599 → 1.668", "Si6–S1 2.234 → 2.300"], "columns": "atom | place at x = 0, in Å from the defect's middle | move to x = 1, in Å | moments at x = 0 and 1, in μB | Bader charges likewise", "nearest_atoms": ["O1 | 0.20 2.20 0.18 | -0.31 -0.55 0.61 | 0.00 0.12 | -1.50 -1.73", "S1 | -0.20 -2.20 -0.18 | 0.00 -0.01 0.00 | 0.00 0.00 | -1.61 -1.61", "C1 | -0.57 3.26 -0.31 | 0.10 0.11 -0.07 | 0.00 0.47 | -1.55 -2.24", "Si1 | 1.72 1.98 0.62 | -0.23 0.07 -0.04 | 0.00 0.05 | 2.97 2.88", "Si2 | -1.94 2.26 0.44 | 0.19 -0.03 0.01 | 0.00 0.02 | 2.89 2.94", "Si3 | -1.96 -3.27 0.55 | 0.00 0.00 -0.01 | 0.00 0.00 | 2.85 2.84", "Si4 | 1.56 -3.27 0.56 | 0.00 0.00 -0.01 | 0.00 0.00 | 2.85 2.85", "Si5 | -0.20 -2.24 -2.38 | 0.01 -0.01 0.01 | 0.00 0.00 | 2.86 2.86", "Si6 | -0.17 -0.09 0.55 | -0.02 0.06 0.00 | 0.00 0.01 | 2.83 2.92", "C2 | 1.51 0.29 -0.15 | -0.01 0.03 -0.07 | 0.00 0.00 | -2.84 -2.84", "C3 | -3.44 3.10 -0.19 | 0.10 -0.03 0.01 | 0.00 0.00 | -2.90 -2.86", "C4 | -1.81 4.00 -2.74 | 0.04 -0.02 0.01 | 0.00 0.04 | -2.87 -2.84", "C5 | -1.77 5.75 -0.18 | 0.01 0.01 0.01 | 0.00 0.05 | -2.86 -2.84"]}, "curves_in_HSE06": {"columns": "x | Q in u½Å | the cell's energy in eV above its own minimum, of S_C–O_i(+2) | of S_C–O_i(+1). Brackets mark a point that the curve leaves out, as one charge's electrons are changing their state there or before it, and a dash one that wasn't obtained.", "points": ["-0.70 | -2.91 | 2.410 | (2.576)", "-0.46 | -1.93 | 1.328 | (1.562)", "-0.29 | -1.22 | 0.586 | (0.861)", "-0.15 | -0.64 | 0.164 | (0.466)", "0.00 | 0.00 | 0.000 | (0.318)", "0.12 | 0.52 | 0.097 | (0.423)", "0.25 | 1.04 | 0.346 | (0.676)", "0.38 | 1.56 | 0.680 | (1.002)", "0.50 | 2.08 | 1.039 | (1.113)", "0.62 | 2.60 | 1.389 | 0.782", "0.75 | 3.12 | 1.722 | 0.393", "0.88 | 3.64 | 2.051 | 0.107", "1.00 | 4.16 | 2.407 | 0.000", "1.15 | 4.76 | 2.911 | 0.161", "1.28 | 5.32 | 3.528 | 0.606", "1.42 | 5.91 | 4.398 | 1.394", "1.58 | 6.56 | (5.608) | 2.580"]}, "host_crystal": {"primitive_cell_Å": ["3.0779 0.0000 0.0000", "-1.5390 2.6655 0.0000", "0.0000 0.0000 10.0772"], "supercell_matrix": [[0, 4, 0], [2, -1, -1], [-5, -2, 0]], "nearest_image_Å": 12.3, "means_over_directions_in_r²SCAN": {"optical_permittivity": 6.64, "static_permittivity": 10.0, "mean_longitudinal_optical_phonon_meV": 121}, "masses_of_one_band_and_valley_in_HSE06": {"electron": {"density_of_states": 0.35, "harmonic_mean": 0.34}, "hole": {"density_of_states": 1.6, "harmonic_mean": 0.68}}}, "notes_on_the_results": {"notes_with_values_in_HSE06_unless_they_name_another_method": ["This S_C–O_i(+2) lies 0.82 eV above the lowest that was found at that charge, and so is metastable. The level between the two charges' lowest states is at 3.30 eV from the valence band's edge.", "S_C–O_i(+1) has a lower state in which a carrier is spread over the cell, which isn't counted.", "S_C–O_i(+1) is never the lowest charge (a negative U), by at least 1.38 eV: +2 and 0 are equal at 1.92 eV from the valence band's edge.", "In HSE06 and r²SCAN the curves leave out one or more points at or between the minima, from where the energy or slope breaks from their trend, so barriers beyond that are less sure.", "In HSE06, DD-r²SCAN, HISS and r²SCAN an atom moves by over 0.6 Å, so one straight vibration describes the change only roughly.", "At the charge +2 the two parts aren't bonded to each other, but lie on opposite sides of one Si.", "At the charge +1 the two parts aren't bonded to each other, but lie on opposite sides of one Si."]}, "run_times": ["HSE06 relaxation and search for lower electronic states in our DFT code, 4 runs (161 atoms): 25 to 40 s each on one H100.", "HSE06 in our DFT code: both charges' relaxations, the points of both curves, and the searches for lower electronic states (161 atoms): 267 s on one H100.", "HSE06 relaxation of the perfect supercell, and band edges in the primitive cell, in our DFT code (160 atoms): 17 s on one H200.", "HSE06 electron–phonon couplings with the band edges in our DFT code (161 atoms): 102 s on one H100.", "DD-r²SCAN in our DFT code: both charges' relaxations, the points of both curves, and the searches for lower electronic states (161 atoms): 393 s on one H100.", "DD-r²SCAN relaxation of the perfect supercell, and band edges in the primitive cell, in our DFT code (160 atoms): 22 s on one H200.", "HISS in our DFT code: both charges' relaxations, the points of both curves, and the searches for lower electronic states (161 atoms): 341 s on one H100.", "HISS relaxation of the perfect supercell, and band edges in the primitive cell, in our DFT code (160 atoms): 24 s on one H200.", "r²SCAN in our DFT code: both charges' relaxations, the points of both curves, and the searches for lower electronic states (161 atoms): 2,104 s on 32 vCPUs (AMD EPYC 9755).", "r²SCAN relaxation of the perfect supercell, and band edges in the primitive cell, in our DFT code (160 atoms): 27 s on 32 vCPUs (AMD EPYC)."]}